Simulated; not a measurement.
{"formula": "CaSi2O5", "space_group": "C2/c", "property": "the elastic constants, and the bulk, shear and Young's moduli", "method": {"name": "small strains, starting from the crystal as relaxed in LAK", "program": "VASP 6.6.1", "run_in": "LAK", "as_run": ["VASP strained the relaxed crystal, in LAK."], "in_general": "The cell is strained slightly along each independent direction, its atoms are relaxed, and the elastic constants are read from the stresses, in the ground state's own method and magnetic order. The moduli are Hill's means for a dense polycrystal at 0 K. They say how a perfect crystal gives at first, and nothing of when it yields or breaks. Our DFT code, VASP or ABINIT gives the forces and stresses, and our own scripts fit the constants to them. Outside our DFT code they also relax the atoms, and they correct VASP's stress for its cutoff."}, "notes": ["VASP strained the relaxed crystal, in LAK."], "caution": "Some of these results are doubtful; see the notes after them.", "values": {"bulk_modulus_in_GPa": null, "shear_modulus_in_GPa": null, "Young's_modulus_in_GPa": null}, "structure": {"cell": {"a": 6.378, "b": 8.421, "c": 6.564, "beta": 113.36}, "sites": [["Ca", "4e", 0, 0.3289, 0.25], ["Si", "4a", 0, 0, 0], ["Si", "4e", 0, 0.6856, 0.25], ["O", "4e", 0, 0.059, 0.25], ["O", "8f", 0.095, 0.2005, 0.6038], ["O", "8f", 0.1968, 0.4332, 0.9121]], "relaxed_in": "LAK", "starting_structure": "a guess that was made from an entry of the Crystallography Open Database, and that a learned potential may have relaxed"}, "notes_on_the_results": {"notes": ["Stiffness: no reliable result. Two cells with opposite strains lie on average 0.04 meV per atom lower than they would if their stress were linear in the strain, so the stresses give no reliable elastic constants. That happens where the atoms are about to shift off their places, and any strain of that kind tips them.", "A linear fit to the stresses all the same gives, in GPa, C₁₁ = 278, C₁₂ = 94.2, C₁₃ = 97.6, C₂₂ = 421, C₂₃ = 121, C₃₃ = 385, C₄₄ = 26.8, C₅₅ = 110, C₆₆ = 96.4, C₁₅ = 46.8, C₂₅ = 10.1, C₃₅ = −7.3, C₄₆ = 26.9 (atoms relaxed under strains of about 1%, x along a and y in the plane of a and b). Hill's mean of those gives a bulk modulus of 184 GPa and a shear modulus of 75.9 GPa. These numbers may be far off, and don't count as results."]}, "run_times": {"this_calculation": ["The learned potential PET-OMat, finite-difference Hessian to precondition DFT's relaxation, 9 runs (16 atoms): 11 to 15 s each on 4 vCPUs, summing to 2.1 min.", "VASP, LAK relaxation in a fixed cell for the elastic constants, 9 runs (16 atoms, 120 k-points): from 3.0 min (3 steps) to 7.0 min (4 steps) on 16 vCPUs, summing to 40 min.", "Together these used 11 vCPU-hours."]}}